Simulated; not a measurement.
{"formula": "C14H15NO7", "space_group": "P2_1", "property": "electric field gradients and quadrupole couplings", "method": {"name": "r²SCAN+rVV10", "program": "dft", "known_error": "In our tests on 74 crystals, 83 quadrupole couplings of various elements lay typically 10% from the measured ones, and within 25% four times in five, though small ones can be far off."}, "notes": ["The gradients are for atoms at rest. Vzz is the tensor's principal value of largest size. A coupling is the size of eQVzz/h, for the isotope's tabulated quadrupole moment Q (Stone, IAEA, INDC(NDS)-0833, 2021). A site's number counts its element's sites in the structure's order.", "Our tests had no ²H, and no ¹⁴N in a molecule. Where water or a CH₃, NH₃ or NH₄ group turns, a measured coupling is an average, and can be far smaller.", "The remaining notes are on the crystal's structure and ground state.", "In a crystal of molecules, the gap in r²SCAN+rVV10 was typically 35 to 45% narrower than by G₀W₀ in our tests."], "caution": "Some of these results are doubtful; see the notes after them.", "values": {"sites": {"C1": {"Vzz_1e21_V_per_m2": 2.84, "asymmetry": 0.15}, "C2": {"Vzz_1e21_V_per_m2": 1.99, "asymmetry": 0.28}, "C3": {"Vzz_1e21_V_per_m2": 3.59, "asymmetry": 0.19}, "C4": {"Vzz_1e21_V_per_m2": -1.37, "asymmetry": 0.76}, "C5": {"Vzz_1e21_V_per_m2": 2.05, "asymmetry": 0.38}, "C6": {"Vzz_1e21_V_per_m2": -3.36, "asymmetry": 0.51}, "C7": {"Vzz_1e21_V_per_m2": 2.9, "asymmetry": 0.21}, "C8": {"Vzz_1e21_V_per_m2": -3.81, "asymmetry": 0.33}, "C9": {"Vzz_1e21_V_per_m2": -3.62, "asymmetry": 0.24}, "C10": {"Vzz_1e21_V_per_m2": 4.35, "asymmetry": 0.28}, "C11": {"Vzz_1e21_V_per_m2": 4.5, "asymmetry": 0.06}, "C12": {"Vzz_1e21_V_per_m2": -2.87, "asymmetry": 0.97}, "C13": {"Vzz_1e21_V_per_m2": -5.12, "asymmetry": 0.95}, "C14": {"Vzz_1e21_V_per_m2": 3.37, "asymmetry": 0.2}, "H1": {"Vzz_1e21_V_per_m2": 2.85, "asymmetry": 0.07, "isotope": "2H", "quadrupole_coupling_size_MHz": 0.197, "highest_NQR_line_MHz": 0.151}, "H2": {"Vzz_1e21_V_per_m2": 3.62, "asymmetry": 0.17, "isotope": "2H", "quadrupole_coupling_size_MHz": 0.25, "highest_NQR_line_MHz": 0.199}, "H3": {"Vzz_1e21_V_per_m2": 2.6, "asymmetry": 0.07, "isotope": "2H", "quadrupole_coupling_size_MHz": 0.18, "highest_NQR_line_MHz": 0.138}, "H4": {"Vzz_1e21_V_per_m2": 2.59, "asymmetry": 0.08, "isotope": "2H", "quadrupole_coupling_size_MHz": 0.179, "highest_NQR_line_MHz": 0.138}, "H5": {"Vzz_1e21_V_per_m2": 2.48, "asymmetry": 0.04, "isotope": "2H", "quadrupole_coupling_size_MHz": 0.171, "highest_NQR_line_MHz": 0.13}, "H6": {"Vzz_1e21_V_per_m2": 2.87, "asymmetry": 0.07, "isotope": "2H", "quadrupole_coupling_size_MHz": 0.198, "highest_NQR_line_MHz": 0.152}, "H7": {"Vzz_1e21_V_per_m2": 2.65, "asymmetry": 0.05, "isotope": "2H", "quadrupole_coupling_size_MHz": 0.183, "highest_NQR_line_MHz": 0.14}, "H8": {"Vzz_1e21_V_per_m2": 2.54, "asymmetry": 0.03, "isotope": "2H", "quadrupole_coupling_size_MHz": 0.176, "highest_NQR_line_MHz": 0.133}, "H9": {"Vzz_1e21_V_per_m2": 2.7, "asymmetry": 0.05, "isotope": "2H", "quadrupole_coupling_size_MHz": 0.186, "highest_NQR_line_MHz": 0.142}, "H10": {"Vzz_1e21_V_per_m2": 2.8, "asymmetry": 0.08, "isotope": "2H", "quadrupole_coupling_size_MHz": 0.193, "highest_NQR_line_MHz": 0.149}, "H11": {"Vzz_1e21_V_per_m2": 3.04, "asymmetry": 0.13, "isotope": "2H", "quadrupole_coupling_size_MHz": 0.21, "highest_NQR_line_MHz": 0.164}, "H12": {"Vzz_1e21_V_per_m2": 2.6, "asymmetry": 0.06, "isotope": "2H", "quadrupole_coupling_size_MHz": 0.18, "highest_NQR_line_MHz": 0.137}, "H13": {"Vzz_1e21_V_per_m2": 3.45, "asymmetry": 0.18, "isotope": "2H", "quadrupole_coupling_size_MHz": 0.239, "highest_NQR_line_MHz": 0.19}, "H14": {"Vzz_1e21_V_per_m2": 2.64, "asymmetry": 0.08, "isotope": "2H", "quadrupole_coupling_size_MHz": 0.182, "highest_NQR_line_MHz": 0.141}, "H15": {"Vzz_1e21_V_per_m2": 2.55, "asymmetry": 0.06, "isotope": "2H", "quadrupole_coupling_size_MHz": 0.176, "highest_NQR_line_MHz": 0.135}, "O1": {"Vzz_1e21_V_per_m2": -16.1, "asymmetry": 0.99, "isotope": "17O", "quadrupole_coupling_size_MHz": 9.99, "highest_NQR_line_MHz": 2.65}, "O2": {"Vzz_1e21_V_per_m2": -16.6, "asymmetry": 0.93, "isotope": "17O", "quadrupole_coupling_size_MHz": 10.3, "highest_NQR_line_MHz": 2.75}, "O3": {"Vzz_1e21_V_per_m2": 16.3, "asymmetry": 0.93, "isotope": "17O", "quadrupole_coupling_size_MHz": 10.1, "highest_NQR_line_MHz": 2.71}, "O4": {"Vzz_1e21_V_per_m2": 16.9, "asymmetry": 0.92, "isotope": "17O", "quadrupole_coupling_size_MHz": 10.5, "highest_NQR_line_MHz": 2.81}, "O5": {"Vzz_1e21_V_per_m2": 16.6, "asymmetry": 0.86, "isotope": "17O", "quadrupole_coupling_size_MHz": 10.3, "highest_NQR_line_MHz": 2.78}, "O6": {"Vzz_1e21_V_per_m2": 16.1, "asymmetry": 0.7, "isotope": "17O", "quadrupole_coupling_size_MHz": 9.97, "highest_NQR_line_MHz": 2.77}, "O7": {"Vzz_1e21_V_per_m2": -17.6, "asymmetry": 0.91, "isotope": "17O", "quadrupole_coupling_size_MHz": 10.9, "highest_NQR_line_MHz": 2.92}, "N": {"Vzz_1e21_V_per_m2": 5.42, "asymmetry": 0.97, "isotope": "14N", "quadrupole_coupling_size_MHz": 2.68, "highest_NQR_line_MHz": 2.66}}}, "structure": {"cell": {"a": 4.679, "b": 12.452, "c": 10.842, "beta": 95.41}, "sites": [["C", "2a", 0.0225, 0, 0.0715], ["C", "2a", 0.0201, 0.6889, 0.8696], ["C", "2a", 0.0657, 0.605, 0.3261], ["C", "2a", 0.1137, 0.0874, 0.1462], ["C", "2a", 0.2061, 0.509, 0.0205], ["C", "2a", 0.2419, 0.6962, 0.9609], ["C", "2a", 0.2854, 0.4292, 0.4024], ["C", "2a", 0.3425, 0.0744, 0.2451], ["C", "2a", 0.3346, 0.6085, 0.0339], ["C", "2a", 0.3395, 0.5477, 0.3725], ["C", "2a", 0.3322, 0.4823, 0.6304], ["C", "2a", 0.3598, 0.5992, 0.5877], ["C", "2a", 0.4108, 0.2519, 0.898], ["C", "2a", 0.4014, 0.3993, 0.535], ["H", "2a", 0.0485, 0.257, 0.1879], ["H", "2a", -0.0089, 0.7576, 0.3358], ["H", "2a", 0.0297, 0.061, 0.7552], ["H", "2a", 0.0873, 0.1025, 0.6038], ["H", "2a", 0.0524, 0.413, 0.3936], ["H", "2a", 0.1345, 0.9243, 0.0845], ["H", "2a", 0.1227, 0.4657, 0.6632], ["H", "2a", 0.1541, 0.6421, 0.5777], ["H", "2a", 0.1885, 0.2713, 0.9099], ["H", "2a", 0.2805, 0.4419, 0.0787], ["H", "2a", 0.3988, 0.2905, 0.3258], ["H", "2a", 0.3642, 0.893, 0.4628], ["H", "2a", 0.4122, 0.2394, 0.5568], ["H", "2a", 0.4876, 0.5496, 0.3009], ["H", "2a", 0.4878, 0.2894, 0.8164], ["O", "2a", 0.124, 0.7131, 0.2944], ["O", "2a", 0.2836, 0.2997, 0.569], ["O", "2a", 0.4216, 0.3687, 0.3145], ["O", "2a", 0.4092, 0.7831, 0.993], ["O", "2a", 0.4375, 0.1372, 0.8871], ["O", "2a", 0.456, 0.9751, 0.2626], ["O", "2a", 0.5079, 0.1037, 0.5255], ["N", "2a", 0.4402, 0.1486, 0.3204]], "relaxed_in": "r²SCAN+rVV10", "starting_structure": "a measured one from the Crystallography Open Database"}, "ground_state": {"method": "r²SCAN+rVV10", "program": "dft", "energy_above_hull_meV_per_atom": 275, "magnetic_order": "none"}, "notes_on_the_results": {"notes": ["By Löwdin's projections, N's p orbital along the axis of Vzz holds 1.11 electrons, and the two across it 1.43 each on average. These counts move charge from anions to cations, so they compare only between sites with like neighbours, and to about 0.03 electron. In our tests such counts followed large changes of a gradient, but not always those of about 10%.", "Where the asymmetry is near 1, Vzz's sign and axis say little.", "The remaining notes are on the crystal's structure and ground state.", "Its volume ends 5% smaller than in the measured structure from which it began. The calculation leaves out thermal and zero-point expansion."]}, "run_times": {"this_property": ["r²SCAN+rVV10 single point with electric field gradients (74 atoms, 72 k-points): 54 s on 16 vCPUs (Intel Xeon).", "r²SCAN+rVV10 single point (74 atoms, 72 k-points): 3.1 min on 16 vCPUs (Intel Xeon).", "Together these used 63 vCPU-minutes."]}}